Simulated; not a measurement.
{"formula": "La6IO12", "space_group": "R-3", "property": "magnetic ground state among collinear orders", "method": {"name": "r²SCAN", "program": "dft", "known_error": "On insulators without a U in our tests, it told rightly whether a magnet has a net moment or is an antiferromagnet in 124 of 135, missed measured ordered moments by 0.4 μB on average, and gave an order to 9 of 22 that really have none. Its competing phases and elements may have used any of our builds. Put on one zero, their energies agreed within 0.13 meV per atom in nine of ten, but about one magnetic run in fifty ended in another state."}, "notes": ["The moments are spins alone, and a site's is that within a sphere whose radius is about 0.4 of its atom's shortest bond.", "A label such as O2 counts that element's sites, in the structure's order.", "The values leave out spin–orbit coupling."], "caution": "Some of these results are doubtful; see the notes after them.", "values": {"magnetic_order": "antiferromagnetic", "kind_of_order_is_decided_in_this_method": true, "net_moment_μB_per_formula_unit": 0.0, "site_moments_μB": {"I": [0.1, -0.1], "O2": [0.11, -0.11]}, "list_of_orders": [{"order": "the ground state's order (spins opposed in all of the O2–O2 pairs at 3.12 Å)", "energy_meV_per_magnetic_atom": -4.1}, {"order": "spins opposed in 2/3 of the O2–O2 pairs at 3.12 Å", "energy_meV_per_magnetic_atom": -2.7}, {"order": "spins opposed in 1/3 of the O2–O2 pairs at 3.12 Å", "energy_meV_per_magnetic_atom": -1.5}, {"order": "parallel spins", "energy_meV_per_magnetic_atom": 0}]}, "structure": {"cell": {"a": 10.397, "c": 9.988}, "sites": [["La", "18f", 0.0452, 0.2537, 0.6474], ["I", "3a", 0, 0, 0], ["O", "18f", 0.0359, 0.2271, 0.4044], ["O", "18f", 0.0428, 0.1826, 0.8921]], "relaxed_in": "r²SCAN", "starting_structure": "a calculated one from the Alexandria database"}, "ground_state": {"method": "r²SCAN", "program": "dft", "energy_above_hull_meV_per_atom": 33}, "notes_on_the_results": {"notes": ["By their coarse meshes of k-points, the list's energies can be several meV off.", "Spins are parallel out to 2.98 Å, and opposed in all of the O2–O2 pairs at 3.12 Å and in none at 4.06 Å. Each spin is spread over several atoms or lies between them. The spin density's absolute value adds up to 1.00 μB per formula unit, and the moments within atomic spheres, without their signs, to 0.76. The state that counts as parallel spins has a net moment of 0.99 μB per formula unit.", "This is the lowest state found from ten collinear starts. The list's distances and energies, per magnetic atom, are from rougher runs with fewer k-points, on the structure relaxed from parallel spins. With the full k-points, and relaxed only where that promised a gain, this state lies 4.2 meV per magnetic atom below parallel spins. Relaxing this order promised next to no gain, so its structure is the one to which the parallel start relaxed. The list leaves out the starts that lost their opposed spins, or that were compared only on other k-points. In the list, the state at 0 is a metal. The atoms that count as magnetic here are all of the I and half of the O.", "Where a spin is spread over several atoms, as here, the gap in r²SCAN was typically about half of HSE06's in our tests."]}}